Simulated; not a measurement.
{"formula": "CaPdCuP2", "space_group": "I-4m2", "property": "orbital make-up of the electronic states", "method": {"name": "r²SCAN, with Löwdin's projections of the states", "program": "our DFT code", "known_error": "In our tests on 61 crystals, our DFT code and VASP agreed within 0.05 eV on a centre and 1 point on a share nine times in ten, but another choice of orbitals often changes a share by 10 to 60% of itself, and typically moves a centre by 0.1 eV, or by 0.3 for an early metal's d and 0.7 for a metal's p."}, "notes": ["Our DFT code projects the states on free atoms' orbitals, made orthogonal by Löwdin's method, and our own script averages over energy, so counts and shares are approximate.", "A shell's centre is the mean energy of the middle 80% of its filled states, over all its element's atoms, and its marks are the means around their 10% and 90% points. Its count includes its share of the bonds, so a formally empty shell has one too.", "Energies are from the Fermi level, and states are counted down to −12 eV, or −17 for P 3p. A shell may have gaps between its marks, so its centre is a mean and needn't be a level. Weight in a distant band can pull a mark far out, and the centre too.", "Densities of states are of both spins, and are converged to about 5%, except beside narrow peaks and in dips. Those at the Fermi level are averaged over about 0.1 eV, so beside a steep edge they take in its tail.", "The rest of the states lies in shells that aren't named, such as most elements' outer s, or in no orbital, as between the atoms. Most metals' empty p shells aren't projected on, so their neighbours' counts and shares take in part of that weight.", "The empty d shell of Ca is projected on for the shares, and not for the counts.", "The d shell of Ca is wide enough to take in part of the neighbours' states, so its weight at the Fermi level can be too high."], "values": {"filled_shells": {"Pd 4d": {"electrons_per_atom": 9.3, "centre_eV": -3.9, "lower_mark_eV": -6.0, "upper_mark_eV": -1.6}, "Cu 3d": {"electrons_per_atom": 9.7, "centre_eV": -3.51, "lower_mark_eV": -4.8, "upper_mark_eV": -2.1}, "P 3p": {"electrons_per_atom": 4.1, "centre_eV": -4.6, "lower_mark_eV": -7.6, "upper_mark_eV": -1.1}}, "states_at_the_fermi_level_per_eV_per_atom": 0.2, "mean_states_per_eV_per_atom_in_ranges_from_the_fermi_level": {"−1.5 to 0 eV": 0.38, "−0.3 to 0 eV": 0.23, "0 to 0.3 eV": 0.19, "0 to 1.5 eV": 0.25}, "shares_at_the_fermi_level_percent": {"P 3p": 47, "Pd 4d": 20, "Ca 3d": 12, "Cu 3d": 9, "the rest": 13}, "states_at_the_fermi_level_per_eV_per_atom_of_its_element": {"Ca 3d": 0.12, "Pd 4d": 0.2, "Cu 3d": 0.088, "P 3p": 0.24}}, "structure": {"cell": {"a": 4.043, "c": 9.82}, "sites": [["Ca", "2a", 0, 0, 0], ["Pd", "2c", 0, 0.5, 0.25], ["Cu", "2d", 0, 0.5, 0.75], ["P", "4e", 0, 0, 0.3872]], "relaxed_in": "r²SCAN", "starting_structure": "a calculated one from the Alexandria database"}, "ground_state": {"method": "r²SCAN", "program": "our DFT code", "energy_above_hull_meV_per_atom": 5, "magnetic_order": "none"}, "notes_on_the_results": {"notes": ["Within 1.5 eV of the Fermi level the density of states, per eV and atom and averaged over about 0.1 eV, is highest (0.66) at −1.30 eV. Within 1.5 eV of the Fermi level it is lowest (0.16) at +0.70 eV."]}, "run_times": {"this_property": ["Our DFT code, r²SCAN single point with density of states, 2 runs (5 atoms, 10×10×10 k-mesh, 18×18×18 k-mesh for the density of states): 46 to 50 s each on 4 vCPUs (AMD EPYC).", "Of these, the runs added for the analysis of the shells (methods run: r²SCAN) used 3.1 vCPU-minutes.", "Of these, the runs added for the analysis of the Fermi level (methods run: r²SCAN) used 3.3 vCPU-minutes.", "A calculation may also rest on runs that weren't added for it."]}}